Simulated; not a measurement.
{"formula": "Tm2O3", "space_group": "Ia-3", "property": "electric field gradients and quadrupole couplings", "method": {"name": "r²SCAN", "program": "our DFT code", "known_error": "In our tests on 74 crystals, 83 quadrupole couplings of various elements lay typically 10% from the measured ones, and within 25% four times in five, though small ones can be far off."}, "notes": ["The gradients are for atoms at rest. Vzz is the tensor's principal value of largest size. A coupling is the size of eQVzz/h, for the isotope's tabulated quadrupole moment Q (Stone, IAEA, INDC(NDS)-0833, 2021). A site's number counts its element's sites in the structure's order.", "Any hyperfine field from the 4f moments of Tm is left out.", "The remaining notes are on the crystal's structure and ground state.", "Tm is calculated as trivalent, with its 4f electrons held in the core, so their moment and levels are left out. Its PAW file is pslibrary's, regenerated with an added f projector that was set by agreement with VASP.", "Tm's empty 4f level may really lie below the conduction band, and narrow the gap.", "The gap in r²SCAN is usually too narrow, unless a real 4f level lies inside it."], "caution": "Some of these results are doubtful; see the notes after them.", "values": {"sites": {"Tm1": {"Vzz_1e21_V_per_m2": null}, "Tm2": {"Vzz_1e21_V_per_m2": null}, "O": {"Vzz_1e21_V_per_m2": 1.49, "asymmetry": 0.47, "Vzz_axis": "at 78° to its shortest bond (to Tm)", "isotope": "17O", "quadrupole_coupling_size_MHz": 0.925, "highest_NQR_line_MHz": 0.267}}}, "structure": {"cell": {"a": 10.385}, "sites": [["Tm", "8a", 0, 0, 0], ["Tm", "24d", 0.2833, 0, 0.25], ["O", "48e", 0.0979, 0.1412, 0.6299]], "relaxed_in": "r²SCAN", "starting_structure": "a measured one from the Crystallography Open Database"}, "ground_state": {"method": "r²SCAN", "program": "our DFT code", "energy_above_hull_meV_per_atom": 0, "magnetic_order_without_4f_moments": "none"}, "notes_on_the_results": {"notes": ["In 10²¹ V/m², Vzz comes out as +26.7 (asymmetry 0.00) at Tm1 and −14.2 (asymmetry 0.43) at Tm2. That isn't given as a value, since the 4f electrons are frozen as a round shell, which leaves out their own gradient.", "By Löwdin's projections, O's p orbital along the axis of Vzz holds 1.66 electrons, and the two across it 1.68 each on average. These counts move charge from anions to cations, so they compare only between sites with like neighbours, and to about 0.03 electron. In our tests an imbalance of under 0.2 electron followed the gradient poorly.", "The remaining notes are on the crystal's structure and ground state.", "Learned potentials relaxed some other structures of this formula and put them higher, and DFT didn't calculate them, so one may still be lower."]}, "run_times": {"this_property": ["Our DFT code, r²SCAN single point with electric field gradients (40 atoms, 5×5×5 k-mesh): 9 s on 16 vCPUs (AMD EPYC).", "Our DFT code, r²SCAN single point (40 atoms, 5×5×5 k-mesh): 18 s on 16 vCPUs (AMD EPYC).", "Together these used 7.2 vCPU-minutes."]}}